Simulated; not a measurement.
{"formula": "BeZnSi2As4", "space_group": "I-4", "property": "effective masses", "method": {"name": "r²SCAN without spin–orbit coupling or phonons, as the bare bands' conductivity masses, averaged over each edge's carriers at 300 K", "program": "The DFT code and BoltzTraP2 26.3.1", "known_error": "In our tests against HSE06 with spin–orbit coupling, r²SCAN's mean masses were 8% off for the electrons of 12 semiconductors and 13% off for the holes of nine, which were mostly too light."}, "notes": ["A carrier's mass is the harmonic mean over directions.", "The distance to the next band is the least at one k-point, among the states within 0.1 eV of the edge.", "Spin–orbit coupling splits a degenerate valence top, and can make the holes' density-of-states mass lighter.", "Coordinates of k are in the reciprocal axes of the conventional cell.", "The remaining notes are on the crystal's structure and ground state.", "The gap in r²SCAN is typically 20 to 30% too narrow, by our tests."], "caution": "Some of these results are doubtful; see the notes after them.", "structure": {"cell": {"a": 5.464, "c": 10.812}, "sites": [["Be", "2a", 0, 0, 0], ["Zn", "2c", 0, 0.5, 0.25], ["Si", "2b", 0, 0, 0.5], ["Si", "2d", 0, 0.5, 0.75], ["As", "8g", 0.2373, 0.248, 0.8802]], "relaxed_in": "r²SCAN", "starting_structure": "a calculated one from the Open Quantum Materials Database"}, "values": {"electron_mass_mₑ": 0.35, "electron_masses_by_direction_mₑ": {"in the ab plane": 0.37, "along c": 0.31}, "electron_density_of_states_mass_mₑ": 1.0, "effective_density_of_conduction_states_at_300_K_per_cm3": 2.6e+19, "conduction_bottom_at": "near k = (0.11, 0, 1)", "distance_to_the_next_conduction_band_eV": 0.0, "hole_mass_mₑ": 0.39, "hole_masses_by_direction_mₑ": {"in the ab plane": 0.39, "along c": 0.38}, "hole_density_of_states_mass_mₑ": 1.3, "effective_density_of_valence_states_at_300_K_per_cm3": 3.7e+19, "valence_top_at": "Γ", "distance_to_the_next_valence_band_eV": 0.0}, "ground_state": {"method": "r²SCAN", "program": "dft", "energy_above_hull_meV_per_atom": 10, "magnetic_order": "none"}, "notes_on_the_results": {"notes": ["Two bands meet at the valence top.", "HSE06 puts the conduction bottom at Γ, so the electrons' masses may differ from these."]}, "run_times": {"this_property": ["r²SCAN single point with band energies, 3 runs (8 atoms, 75 k-points): from 5 s (bands at 1 k-point) to 16 s (bands at 126 k-points) on 4 vCPUs (AMD EPYC), summing to 34 s.", "r²SCAN single point with band energies, 4 runs (8 atoms, 75 k-points): from 12 s (bands at 247 k-points) to 17 s (bands at 320 k-points) on 16 vCPUs, summing to 58 s.", "BoltzTraP2, band interpolation and Boltzmann transport (8 atoms, 7 bands, 686 irreducible k-points): 43 s on 4 vCPUs (Intel Xeon).", "Together these used 21 vCPU-minutes."]}}